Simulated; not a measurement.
{"formula": "CsRbTl2Te2", "space_group": "P-3m1", "property": "orbital make-up of the electronic states", "method": {"name": "r²SCAN+rVV10, with Löwdin's projections of the states", "program": "our DFT code", "known_error": "In our tests on 61 crystals, our DFT code and VASP agreed within 0.05 eV on a centre and 1 point on a share nine times in ten, but another choice of orbitals often changes a share by 10 to 60% of itself, and typically moves a centre by 0.1 eV, or by 0.3 for an early metal's d and 0.7 for a metal's p."}, "notes": ["Our DFT code projects the states on free atoms' orbitals, made orthogonal by Löwdin's method, and our own script averages over energy, so counts and shares are approximate.", "A shell's centre is the mean energy of the middle 80% of its filled states, over all its element's atoms, and its marks are the means around their 10% and 90% points. Its count includes its share of the bonds, so a formally empty shell has one too.", "Energies are from the valence-band top, and states are counted down to −17 eV. A shell may have gaps between its marks, so its centre is a mean and needn't be a level. Weight in a distant band can pull a mark far out, and the centre too.", "The shares of the highest filled and the lowest empty state are means over any states that are degenerate with them. Those within 0.3 eV can differ, since a flatter band nearby can outweigh that state.", "The rest of the states lies in shells that aren't named, such as most elements' outer s, or in no orbital, as between the atoms. Most metals' empty p shells aren't projected on, so their neighbours' counts and shares take in part of that weight.", "The empty d shell of Cs isn't projected on, so the other atoms' shares take in part of that weight.", "These states are calculated without spin–orbit coupling, which would split Cs 5p, Rb 4p, Te 5p and Tl 6p.", "The remaining notes are on the crystal's structure and ground state.", "The gap in r²SCAN+rVV10 is typically 20 to 30% too narrow, by our tests.", "With spin–orbit coupling a gap in r²SCAN+rVV10 is usually too narrow, so it needn't be nearer the real one than the gap without."], "structure": {"cell": {"a": 5.851, "c": 7.861}, "sites": [["Cs", "1a", 0, 0, 0], ["Rb", "1b", 0, 0, 0.5], ["Tl", "2d", "1/3", "2/3", 0.2967], ["Te", "2d", "1/3", "2/3", 0.7202]], "relaxed_in": "r²SCAN+rVV10", "starting_structure": "a calculated one from the Alexandria database"}, "values": {"filled_shells": {"Cs 5p": {"electrons_per_atom": 5.9, "centre_eV": -9.26, "lower_mark_eV": -9.6, "upper_mark_eV": -9.1}, "Rb 4p": {"electrons_per_atom": 6.0, "centre_eV": -12.03, "lower_mark_eV": -12.2, "upper_mark_eV": -11.5}, "Tl 6s": {"electrons_per_atom": 1.9, "centre_eV": -5.33, "lower_mark_eV": -6.3, "upper_mark_eV": -1.0}, "Tl 6p": {"electrons_per_atom": 1.3, "centre_eV": null, "lower_mark_eV": null, "upper_mark_eV": -0.9}, "Te 5s": {"electrons_per_atom": 1.8, "centre_eV": -10.12, "lower_mark_eV": -11.1, "upper_mark_eV": -8.2}, "Te 5p": {"electrons_per_atom": 4.7, "centre_eV": -1.51, "lower_mark_eV": -3.5, "upper_mark_eV": -0.5}}, "shares_within_0.3_eV_of_the_valence_band_top_percent": {"Te 5p": 73, "Tl 6s": 17, "Tl 6p": 5, "Te 5s": 1, "the rest": 4}, "shares_within_0.3_eV_of_the_conduction_band_bottom_percent": {"Tl 6p": 65, "Te 5s": 6, "Te 5p": 6, "Tl 6s": 2, "the rest": 21}, "shares_of_the_highest_filled_state_percent": {"Te 5p": 76, "Tl 6s": 19, "Tl 6p": 2, "the rest": 3}, "shares_of_the_lowest_empty_state_percent": {"Tl 6p": 61, "Te 5s": 7, "Tl 6s": 3, "Te 5p": 2, "the rest": 27}}, "ground_state": {"method": "r²SCAN+rVV10", "program": "our DFT code", "energy_above_hull_meV_per_atom": 25, "magnetic_order": "none"}, "notes_on_the_results": {"notes": ["Part of Tl 6p lies far down, among the s bands, which pull its lower mark down to −10.5 eV, and can pull its centre too, which comes out at −2.94 eV, so neither is given as a value.", "The highest energy at which Cs 5p holds most of the states is −9.09 eV, and the next band begins 2.95 eV above that. The highest energy at which Rb 4p holds most of the states is −11.99 eV, and the next band begins 0.30 eV above that."]}, "run_times": {"this_property": ["Our DFT code, r²SCAN+rVV10 single point with density of states (6 atoms, 100 k-points, 847-point k-mesh for the density of states): 18 s on 16 vCPUs (Intel Xeon)."]}}